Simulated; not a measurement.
{"formula": "ScPd5Ga2", "space_group": "I4/mmm", "property": "plasma frequency and Fermi velocity", "method": {"name": "r²SCAN", "program": "The DFT code and BoltzTraP2 26.3.1", "known_error": "In our tests on 28 metals, its plasma frequencies missed the measured ones by 13% in the median and were mostly too high, most of all in the magnets Fe and FeSn, at 1.7 and 2.6 times the measured."}, "notes": ["BoltzTraP2 interpolated the bands from 161 irreducible k-points. The sums over the Fermi surface are at 300 K, without spin–orbit coupling. The plasma frequency is Drude's, unscreened. All electrons are taken to have one mean free path λ, which isn't calculated. Correlations that make electrons heavier are left out."], "structure": {"cell": {"a": 4.046, "c": 14.72}, "sites": [["Sc", "2a", 0, 0, 0], ["Pd", "2b", 0, 0, 0.5], ["Pd", "8g", 0, 0.5, 0.1379], ["Ga", "4e", 0, 0, 0.2542]], "relaxed_in": "r²SCAN", "starting_structure": "a calculated one, made by putting other elements into a structure from the Materials Project or the Crystallography Open Database and relaxing it with the learned potential PET-OMat"}, "values": {"plasma_frequency_eV": 3.84, "rms_fermi_velocity_1e5_m_per_s": 6.17, "resistivity_times_mean_free_path_1e-16_ohm_m2": 22.0, "lowest_plasma_frequency_eV": 3.07, "highest_plasma_frequency_eV": 4.17, "resistivity_times_mean_free_path_along_best_axis_1e-16_ohm_m2": 18.5, "resistivity_times_mean_free_path_along_worst_axis_1e-16_ohm_m2": 35.5}, "ground_state": {"method": "r²SCAN", "program": "dft", "energy_above_hull_meV_per_atom": 0, "magnetic_order": "none"}, "notes_on_the_results": {"notes": ["The plasma frequency is 4.17 eV in the ab plane and 3.07 along c, with a root mean square of 3.84. On their own k-mesh, these sums have 0.22 states per eV and atom at the Fermi level.", "The resistivity times λ is 18.5 × 10⁻¹⁶ Ω m² in the ab plane and 35.5 along c, with a harmonic mean of 22.0."]}, "run_times": {"this_property": ["r²SCAN single point with band energies, 2 runs (8 atoms, 400 k-points): 15 s (bands at 65 k-points) and 20 s (bands at 161 k-points) on 4 vCPUs (AMD EPYC).", "r²SCAN single point with band energies (8 atoms, 400 k-points, bands at 320 k-points): 10 s on 16 vCPUs (AMD EPYC).", "BoltzTraP2, band interpolation and Boltzmann transport, 2 runs (8 atoms, 4 bands): 6 s (65 irreducible k-points) and 7 s (161 irreducible k-points) on 4 vCPUs (Intel Xeon).", "Together these used 5.9 vCPU-minutes."]}}